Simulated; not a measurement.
{"formula": "ScRuSb", "space_group": "P-62m", "property": "plasma frequency and Fermi velocity", "method": {"name": "r²SCAN", "program": "The DFT code and BoltzTraP2 26.3.1", "known_error": "In our tests on 28 metals, its plasma frequencies missed the measured ones by 13% in the median and were mostly too high, most of all in the magnets Fe and FeSn, at 1.7 and 2.6 times the measured."}, "notes": ["BoltzTraP2 interpolated the bands from 126 irreducible k-points. The sums over the Fermi surface are at 300 K, without spin–orbit coupling. The plasma frequency is Drude's, unscreened. All electrons are taken to have one mean free path λ, which isn't calculated. Correlations that make electrons heavier are left out."], "caution": "Some of these results are doubtful; see the notes after them.", "values": {"plasma_frequency_eV": 3.63, "rms_fermi_velocity_1e5_m_per_s": 5.05, "resistivity_times_mean_free_path_1e-16_ohm_m2": 20.0, "lowest_plasma_frequency_eV": 1.48, "highest_plasma_frequency_eV": 5.92, "resistivity_times_mean_free_path_along_best_axis_1e-16_ohm_m2": 7.83, "resistivity_times_mean_free_path_along_worst_axis_1e-16_ohm_m2": 89.2}, "structure": {"cell": {"a": 6.975, "c": 4.018}, "sites": [["Sc", "3f", 0.416, 0, 0], ["Ru", "3g", 0.7569, 0, 0.5], ["Sb", "1a", 0, 0, 0], ["Sb", "2d", "1/3", "2/3", 0.5]], "relaxed_in": "r²SCAN", "starting_structure": "a calculated one from the Alexandria database"}, "ground_state": {"method": "r²SCAN", "program": "dft", "energy_above_hull_meV_per_atom": 68, "magnetic_order": "none"}, "notes_on_the_results": {"notes": ["The plasma frequency is 1.48 eV in the ab plane and 5.92 along c, with a root mean square of 3.63. On their own k-mesh, these sums have 0.37 states per eV and atom at the Fermi level.", "The resistivity times λ is 89.2 × 10⁻¹⁶ Ω m² in the ab plane and 7.83 along c, with a harmonic mean of 20.0.", "Its free electrons move almost only along one direction. Such a metal often opens a gap by a Peierls distortion, which needs a larger cell or less symmetry than the relaxation allows."]}, "run_times": {"this_property": ["r²SCAN single point with band energies (9 atoms, 360 k-points, bands at 56 k-points): 21 s on 4 vCPUs (AMD EPYC).", "r²SCAN single point with band energies, 2 runs (9 atoms, 360 k-points): 11 s (bands at 126 k-points) and 22 s (bands at 320 k-points) on 16 vCPUs (AMD EPYC).", "BoltzTraP2, band interpolation and Boltzmann transport, 2 runs (9 atoms, 5 bands): 3 s (56 irreducible k-points) and 4 s (126 irreducible k-points) on 4 vCPUs (AMD EPYC).", "Together these used 11 vCPU-minutes."]}}